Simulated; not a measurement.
{"formula": "La2NiIr4Si3", "space_group": "P-4m2", "property": "plasma frequency and Fermi velocity", "method": {"name": "r²SCAN", "program": "The DFT code and BoltzTraP2 26.3.1", "known_error": "In our tests on 28 metals, its plasma frequencies missed the measured ones by 13% in the median and were mostly too high, most of all in the magnets Fe and FeSn, at 1.7 and 2.6 times the measured."}, "notes": ["BoltzTraP2 interpolated the bands from 180 irreducible k-points. The sums over the Fermi surface are at 300 K, without spin–orbit coupling. The plasma frequency is Drude's, unscreened. All electrons are taken to have one mean free path λ, which isn't calculated. Correlations that make electrons heavier are left out.", "These are the figures of the magnetic order that is given, and can change much with that order.", "The remaining notes are on the crystal's structure and ground state.", "r²SCAN can give a metal moments that are too large, or that the real one lacks, and can choose the wrong order."], "caution": "The crystal's structure or ground state is in some doubt; see the notes after the results.", "structure": {"cell": {"a": 4.166, "c": 10.058}, "sites": [["La", "2g", 0, 0.5, 0.2428], ["Ni", "1a", 0, 0, 0], ["Ir", "1c", 0.5, 0.5, 0.5], ["Ir", "1d", 0, 0, 0.5], ["Ir", "2g", 0, 0.5, 0.869], ["Si", "1b", 0.5, 0.5, 0], ["Si", "2g", 0, 0.5, 0.6257]], "relaxed_in": "r²SCAN", "starting_structure": "a calculated one from the Alexandria database"}, "values": {"plasma_frequency_eV": 2.48, "rms_fermi_velocity_1e5_m_per_s": 2.84, "resistivity_times_mean_free_path_1e-16_ohm_m2": 25.0, "lowest_plasma_frequency_eV": 0.96, "highest_plasma_frequency_eV": 2.95, "resistivity_times_mean_free_path_along_best_axis_1e-16_ohm_m2": 17.8, "resistivity_times_mean_free_path_along_worst_axis_1e-16_ohm_m2": 138}, "ground_state": {"method": "r²SCAN", "program": "dft", "energy_above_hull_meV_per_atom": 54, "magnetic_order": "antiferromagnetic", "kind_of_order_is_decided_in_this_method": false}, "notes_on_the_results": {"notes": ["The plasma frequency is 2.95 eV in the ab plane and 0.96 along c, with a root mean square of 2.48. On their own k-mesh, these sums have 0.51 states per eV and atom at the Fermi level.", "The resistivity times λ is 17.8 × 10⁻¹⁶ Ω m² in the ab plane and 138 along c, with a harmonic mean of 25.0.", "The remaining notes are on the crystal's structure and ground state.", "The magnetic order is undecided, since the lowest states are too close to rank with confidence."]}, "run_times": {"this_property": ["r²SCAN single point with band energies, 5 runs (20 atoms, 288 k-points, spin-polarised): from 62 s (bands at 77 k-points) to 3.6 min (bands at 320 k-points) on 16 vCPUs (AMD EPYC), summing to 11 min.", "BoltzTraP2, band interpolation and Boltzmann transport, 3 runs (20 atoms, 26 bands): from 6 s (40 irreducible k-points) to 6 s (180 irreducible k-points) on 4 vCPUs (AMD EPYC), summing to 18 s.", "Together these used 2.9 vCPU-hours."]}}